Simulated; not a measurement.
{"formula": "Na3CePa2Te6", "space_group": "C2/m", "property": "Bader charges", "method": {"name": "r²SCAN+rVV10, with Bader's analysis of the density", "program": "our DFT code", "known_error": "In our tests on over 100 crystals, our DFT code's and VASP's mean charges of an element differed by 0.01 e in the median, and by about 0.3 e at most, in perchlorates, where our DFT code's match a calculation with all the electrons."}, "notes": ["A Bader charge is not an oxidation state: in a salt it's usually smaller, and in an alloy it also counts how the atoms share the space.", "Our own script averages the atoms' charges, and gives any maximum of the density on a bond between two like atoms of a non-metal or metalloid to those atoms.", "Electrons between the atoms, as in an electride, count as an atom's unless the density has a maximum there.", "The values leave out spin–orbit coupling.", "The remaining notes are on the crystal's structure and ground state.", "Few compounds of Pa have been made, so a missing competing phase is likelier than usual.", "r²SCAN leaves the 4f electron of trivalent Ce at the Fermi level, which can make an insulator a metal. A partly filled 4f shell has several states in r²SCAN, and a calculation can end in one that is up to 0.1 eV per atom above the lowest.", "A partly filled 5f shell has several states in r²SCAN, and a calculation can end in one that is up to 0.1 eV per atom above the lowest, with another gap and another ranking of the magnetic orders. In our tests, r²SCAN's volumes for metals with moments on uranium, plutonium or americium ran from 6% too small to 15% too large.", "The ground state's moments on protactinium are the spins alone, without the orbital moments that spin–orbit coupling brings. The real moments on protactinium, and their order, may be quite different, and in many such metals they vanish.", "DFT can miss strong correlation in the 5f bands of protactinium, so the real states at the Fermi level may be quite different.", "r²SCAN+rVV10 can give a metal moments that are too large, or that the real one lacks, and can choose the wrong order."], "caution": "The crystal's structure or ground state is in some doubt; see the notes after the results.", "structure": {"cell": {"a": 7.747, "b": 13.247, "c": 7.952, "beta": 108.49}, "sites": [["Na", "2a", 0, 0, 0], ["Na", "4g", 0, 0.335, 0], ["Ce", "2d", 0, 0.5, 0.5], ["Pa", "4h", 0, 0.1649, 0.5], ["Te", "4i", 0.2444, 0, 0.7468], ["Te", "8j", 0.2483, 0.1702, 0.2562]], "relaxed_in": "r²SCAN+rVV10", "starting_structure": "a calculated one from the Alexandria database"}, "values": {"mean_charges_e": {"Na": 0.85, "Ce": 1.6, "Pa": 1.78, "Te": -1.29}, "mean_basin_volumes_Å3": {"Na": 10.0, "Ce": 23.1, "Pa": 24.5, "Te": 47.5}}, "ground_state": {"method": "r²SCAN+rVV10", "program": "our DFT code", "energy_above_hull_meV_per_atom": 32, "magnetic_order": "antiferromagnetic", "kind_of_order_is_decided_in_this_method": false}, "notes_on_the_results": {"notes": ["The remaining notes are on the crystal's structure and ground state.", "The magnetic order is undecided, since the lowest states are too close to rank with confidence.", "Spin–orbit coupling takes the ground state's density of states at the Fermi level from 0.60 to 0.83 per eV per atom. So large a change may come from a sharp peak, and is then unreliable."]}, "run_times": {"this_property": ["Our DFT code, r²SCAN+rVV10 single point with Bader charges, with its SCF unconverged (24 atoms, 147 k-points, spin-polarised): 25 min on 16 vCPUs (Intel Xeon).", "Our DFT code, r²SCAN+rVV10 single point with Bader charges (24 atoms, 147 k-points, spin-polarised): 63 min on 32 vCPUs (Intel Xeon).", "Together these used 40 vCPU-hours."]}}